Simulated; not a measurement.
{"formula": "ScZrAg6", "space_group": "C2/m", "property": "relaxed structure and formation energy", "method": {"name": "r²SCAN", "program": "dft", "known_error": "On alloys and other crystals with few anions or none in our tests, it missed measured formation enthalpies by 0.05 eV per atom and volumes by 1.5% on average. Its competing phases and elements may have used any of our builds. Put on one zero, their energies agreed within 0.13 meV per atom in nine of ten, but about one magnetic run in fifty ended in another state."}, "notes": ["A learned potential took the relaxation's first steps, and DFT finished it. No distortion of lower symmetry was looked for, except any that an order of spins or orbitals brings, so the crystal may be unstable against one.", "The hull is built from a list of measured and predicted phases of these elements, in the same method. Most of those were relaxed by a learned potential and then loosely by DFT, which in a few left the potential's cell as it was.", "In our tests the cohesive energies of 22 transition metals missed by 0.4 eV per atom on average, and a compound carries its elements' errors in proportion.", "The states at the Fermi level are averaged over about 0.1 eV.", "A label such as Ag1 counts that element's sites, in the structure's order.", "The formation energy is relative to hcp Sc (ferromagnetic in r²SCAN, unlike the real metal; the moments lower that metal by about 40 meV per Sc atom), ω-Zr (lower in r²SCAN than its usual form) and fcc Ag.", "Our list of phases has no other structure of this formula, so none was compared."], "structure": {"cell": {"a": 9.036, "b": 4.279, "c": 8.576, "beta": 118.32}, "sites": [["Sc", "2a", 0, 0, 0], ["Zr", "2c", 0, 0, 0.5], ["Ag", "4i", 0.2489, 0, 0.374], ["Ag", "4i", 0.2508, 0, 0.8757], ["Ag", "4i", 0.5004, 0, 0.75]], "relaxed_in": "r²SCAN", "before_relaxation": {"source": "a calculated one from the Alexandria database", "space_group": "C2/m", "cell": {"a": 9.094, "b": 4.347, "c": 8.638, "beta": 118.34}, "sites": [["Sc", "2a", 0, 0, 0], ["Zr", "2c", 0, 0, 0.5], ["Ag", "4i", 0.2494, 0, 0.3737], ["Ag", "4i", 0.251, 0, 0.8764], ["Ag", "4i", 0.4996, 0, 0.7495]]}}, "values": {"formation_energy_eV_per_atom": -0.084, "energy_above_hull_meV_per_atom": 64, "cohesive_energy_eV_per_atom": 3.45, "band_gap_eV": 0.0, "states_at_fermi_level_per_eV_per_atom": 0.47, "unenhanced_sommerfeld_coefficient_mJ_per_K2_per_mol_of_atoms": 1.1, "density_g_per_cm3": 8.91, "volume_Å3_per_atom": 18.24, "magnetic_order": "none", "dimensions_of_bonding": 3, "is_polar": false, "nearest_neighbours_Å": {"Ag–Ag": 2.92, "Sc–Ag": 2.92, "Zr–Ag": 2.92}, "neighbours": {"Sc": "12 Ag (6 at 2.92, 2 at 2.93 and 4 at 3.03 Å) [cuboctahedron]", "Zr": "12 Ag (2 at 2.92, 6 at 2.93 and 4 at 3.03 Å) [cuboctahedron]", "Ag1": "1 Sc at 2.92 Å, 8 Ag (3 at 2.92, 1 at 2.93 and 4 at 3.03 Å) and 3 Zr (1 at 2.92 and 2 at 2.93 Å) [cuboctahedron]", "Ag2": "3 Sc (2 at 2.92 and 1 at 2.93 Å), 8 Ag (4 at 2.92 and 4 at 3.03 Å) and 1 Zr at 2.93 Å [cuboctahedron]", "Ag3": "8 Ag (7 at 2.92 and 1 at 2.93 Å), 2 Zr at 3.03 Å and 2 Sc at 3.03 Å [cuboctahedron]"}, "lowest_mixture_of_other_formulas": [{"formula": "ScAg4", "space_group": "I4/m", "share_of_atoms": 0.625, "formation_energy_eV_per_atom": -0.187, "structure_is_from": "the Materials Project"}, {"formula": "ZrAg", "space_group": "P4/nmm", "share_of_atoms": 0.25, "formation_energy_eV_per_atom": -0.123, "structure_is_from": "the Materials Project"}, {"formula": "Ag", "share_of_atoms": 0.125}], "energy_above_that_mixture_meV_per_atom": 64}, "notes_on_the_results": {"notes": ["No lower state came from starting with parallel or opposed spins."]}, "run_times": {"relaxation_and_ground_state": ["The learned potential PET-MAD, first guess at the structure, which DFT may not use (8 atoms): 13 s on 4 vCPUs (Intel Xeon).", "r²SCAN single point, 7 runs (8 atoms): from 9 s (72 k-points, spin-polarised) to 27 s (240 k-points, spin-polarised, light settings) on 4 vCPUs (Intel Xeon), summing to 1.7 min.", "r²SCAN single point, 5 runs: from 9 s to 31 s (both of those: 16 atoms, 120 k-points, spin-polarised, light settings) on 16 vCPUs, summing to 94 s.", "r²SCAN relaxation (8 atoms, 288 k-points, 6 steps): 16 s on 16 vCPUs (Intel Xeon).", "r²SCAN single point with band energies (8 atoms, 375 k-points, bands at 418 k-points): 17 s on 16 vCPUs (Intel Xeon).", "Together these used 41 vCPU-minutes."]}}